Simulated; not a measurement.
{"formula": "LiCaTmF6", "space_group": "P4_2nm", "property": "doping limits", "method": {"name": "r²SCAN supercells of the charged native defects, at one k-point, corrected for their size, and set against HSE06's band edges", "program": "VASP 6.6.1, with our DFT code for the band edges and the permittivity, and pydefect 0.10.1 for the correction", "known_error": "Where two crystals' limits differed by 0.75 eV or more, the one with the lower value had reached the higher measured carrier density in 26 of 26 p-type pairs, mostly against three oxides, and 36 of 47 n-type ones, and in wide gaps the limits can be too hopeful by 0.7 eV or more."}, "notes": ["The limits are from vacancies of Li, Ca, Tm and F; the vacancy of a whole TmF₆ ion; interstitial Li, Ca, Tm and F; the antisites F on Li, F on Ca, F on Tm, Li on F, Ca on F, Ca on Li, Tm on F, Tm on Li, Tm on Ca, Li on Ca, Li on Tm and Ca on Tm. Net charges are in brackets, with any spin. With its electrons paired, each is taken at its usual charges, or, if it has none, at growing charges of both signs, up to one that is too great for it, and beyond 4 only as far as its ions' full charges lead. Unpaired electrons are tried where one of those states has a level for them. A listed state needn't be the defect's stable one anywhere in the gap, and at a high charge may include carriers that the host traps beside it. No molecular ion was calculated as an interstitial. The supercell has 72 atoms, and its images lie 10.0 Å apart. There, at one mean-value k-point, away from Γ, VASP relaxed 111 defect structures with PBEsol, and then, with r²SCAN, each defect's best at each charge that it held. A relaxation stops, often at its first step in the second functional, once it is predicted to gain under 4 meV more in the first or 8 meV in the second, and that gain is counted. One that runs out of steps may have up to 50 meV left. The size correction (after Kumagai and Oba) uses a static permittivity of 7.3 to 8.4 by axis.", "A limit is the Fermi level at which the first of these native defects costs nothing, and says nothing of whether a dopant dissolves or is shallow. The growth may be as rich in F as the element is at 0 K, and isn't limited by the hot gas.", "The remaining notes are on the crystal's structure and ground state.", "Tm is calculated as trivalent, with its 4f electrons held in the core, so their moment and levels are left out. Its PAW file is pslibrary's, regenerated with an added f projector that was set by agreement with VASP.", "Tm's empty 4f level may really lie below the conduction band, and narrow the gap.", "The gap in r²SCAN is usually too narrow, unless a real 4f level lies inside it."], "caution": "Some of these results are doubtful; see the notes after them.", "structure": {"cell": {"a": 4.992, "c": 10.065}, "sites": [["Li", "2a", 0, 0, 0], ["Ca", "2a", 0, 0, 0.3307], ["Tm", "2a", 0, 0, 0.6644], ["F", "4c", 0.1859, 0.1859, 0.8314], ["F", "4c", 0.1982, 0.1982, 0.1565], ["F", "4c", 0.2022, 0.2022, 0.5066]], "relaxed_in": "r²SCAN", "starting_structure": "a calculated one from the Alexandria database"}, "values": {"host_band_gap_eV": 9.25, "p_type_limit_above_valence_band_eV": null, "n_type_limit_below_conduction_band_eV": 1.48, "growth_for_these_limits": "the best for each doping", "are_only_lower_bounds": true}, "ground_state": {"method": "r²SCAN", "program": "our DFT code", "energy_above_hull_meV_per_atom": 112, "magnetic_order_without_4f_moments": "none"}, "notes_on_the_results": {"notes": ["Aligned by the mean electrostatic potential, HSE06's valence-band top lies 1.05 eV below r²SCAN's, and its conduction-band bottom 0.35 eV above r²SCAN's, whose gap is 7.84 eV with the supercell's settings. The 4f electrons of Tm are held in the core, so any band edge, level or trapping that they would bring is left out. The chemical potentials are bounded by the crystal's competing phases, calculated in our DFT code with r²SCAN at 0 K. Any lower form of its own formula is ignored. These energies put the crystal 112 meV per atom above its competing phases of other formulas, so it is taken as level with them, which narrows the chemical potentials' range or fixes them. No growth is in equilibrium with so unstable a crystal. Its own atoms' chemical potentials are on average 0.11 eV higher than those that are used, and one element's may be many times that, which could shift a limit either way.", "p-type limit: not settled, since the whole cell rearranged around F on Li (2+), F on Ca (+) and Ca on F (3+), which might pin first. The structures that did settle put it at 1.39 eV or more, counted from the valence-band top into the gap. With the Fermi level at that value, interstitial Li (+) and Tm on Ca (+) cost nothing. This is with chemical potentials, counted from the elements at 0 K, of −6.41 eV for Li, −12.73 eV for Ca, −18.28 eV for Tm and 0.00 eV for F, in equilibrium with F₂, solid CaF₂ from the Materials Project and solid LiTmF₄ (structure by analogy). The limit depends on how stable solid LiTmF₄ really is, for which only a predicted structure was used.", "In that growth, with the Fermi level at the valence-band top, the formation energies, in the order in which the donors would pin it, are −1.39 eV for interstitial Li (+), −1.39 eV for Tm on Ca (+), −1.31 eV for Ca on Li (+), −0.80 eV for interstitial F (+), −1.58 eV for Tm on Li (2+), −1.48 eV for interstitial Ca (2+), −0.53 eV for the F vacancy (+), −1.58 eV for interstitial Tm (3+), −0.83 eV for the TmF₆ vacancy (3+), 5.39 eV for the TmF₆ vacancy (2+, spin 1/2), 5.61 eV for Li on F (+, spin 1/2), 6.17 eV for Tm on Li (+, spin 1/2) and 12.75 eV for Ca on F (+). For a lower form of interstitial Ca (2+), a lower form of interstitial Tm (3+), interstitial Tm (2+), Li on F (2+), a lower form of Ca on F (+), Ca on F (2+), Tm on F (2+) and Tm on F (4+) there is only a rough estimate from PBEsol, by which each would pin the Fermi level later. Interstitial Li (+) has 4 F at 1.85 to 1.92 Å.", "n-type limit: 1.48 eV, counted from the conduction-band bottom into the gap. With the Fermi level there, interstitial F (−) costs nothing. This is with chemical potentials, counted from the elements at 0 K, of −0.23 eV for Li, −0.51 eV for Ca, 0.00 eV for Tm and −6.11 eV for F, in equilibrium with elemental Tm, solid CaF₂ from the Materials Project, solid LiTmF₄ (structure by analogy) and solid LiF from the Materials Project. The limit depends on how stable solid LiTmF₄ really is, for which only a predicted structure was used.", "In that growth, with the Fermi level at the conduction-band bottom, the formation energies, in the order in which the acceptors would pin it, are −1.48 eV for interstitial F (−), −0.85 eV for Li on Ca (−), −0.78 eV for Ca on Tm (−), −0.66 eV for the Ca vacancy (2−), −0.66 eV for the F vacancy (2−, spin 1/2), −0.57 eV for Li on Tm (2−), −0.16 eV for the F vacancy (−), −0.03 eV for the Li vacancy (−), 0.41 eV for the Tm vacancy (3−), 6.42 eV for the Tm vacancy (2−, spin 1/2), 6.00 eV for Li on Tm (−, spin 1/2), 6.67 eV for the Ca vacancy (−, spin 1/2) and 12.78 eV for F on Ca (−). For F on Li (2−), F on Li (4−), a lower form of F on Ca (−), F on Ca (2−), F on Tm (2−), F on Tm (4−), Li on F (2−), Li on F (4−), Ca on F (−), Ca on F (3−), Tm on F (2−) and Tm on F (4−) there is only a rough estimate from PBEsol, by which each would pin the Fermi level later. Interstitial F (−) has 2 Tm at 2.29 to 2.33 Å, 1 Ca at 2.39 Å and 5 F at 2.57 to 2.76 Å, and one F atom has moved 1.2 Å away from it.", "HSE06 often falls short in a gap this wide. DD-RSH-CAM, a hybrid whose exact exchange follows the crystal's screening in r²SCAN, puts the band edges 13.6 eV apart, by our DFT code and without spin–orbit coupling. With its edges in place of HSE06's, the same defects would give an n-type limit of 2.58 eV. That can't be trusted across so large a difference, but the limits from HSE06 are probably too hopeful.", "F on Li (4+), F on Ca (3+), F on Tm (2+), Li on F (4+) and Li on F (3+) are left out, since each doesn't hold that charge here, and takes electrons from the valence band or from distant atoms. F on Ca (3−) is left out, since it gave no energy, so a limit may in truth lie deeper in the gap. Whether a defect holds a charge was tested only in PBEsol or r²SCAN, so a state that is left out might be held with the Fermi level between r²SCAN's band edge and HSE06's. One of the runs for each of F on Li (4+) and F on Ca (+) gave no usable energy, so a cheaper form may have been missed."]}, "run_times": {"this_property": ["Our DFT code, r²SCAN single point (18 atoms, 75 k-points): 27 s on 4 vCPUs (Intel Xeon).", "Our DFT code, HSE06 single point (18 atoms, 18 k-points): 24 s on 16 vCPUs (Intel Xeon).", "Our DFT code, r²SCAN single point with band energies (18 atoms, 64 k-points, bands at 4 k-points): 14 s on 4 vCPUs (Intel Xeon).", "Our DFT code, r²SCAN DFPT Γ-point phonons, permittivity and Born charges with their ground state (18 atoms, 75 k-points): 9.6 min on 16 vCPUs (Intel Xeon).", "pydefect, finite-size charge corrections, 136 runs: 2 to 4 s each on 4 vCPUs, summing to 5.0 min.", "Our DFT code, r²SCAN DFPT permittivity and Born charges with their ground state (18 atoms, 75 k-points): 90 s on 16 vCPUs (Intel Xeon).", "Our DFT code, RPA@r²SCAN dielectric matrix at one q-point with its ground state (18 atoms, 4 k-points, 1,046 empty bands, 150 eV screening cutoff): 24 s on 16 vCPUs (Intel Xeon).", "Our DFT code, DD-RSH-CAM single point (18 atoms, 18 k-points): 35 s on 16 vCPUs (Intel Xeon).", "Its runs, timed or not, include those on the perfect crystal, and any on an element, but not those behind its hull of competing phases."]}}